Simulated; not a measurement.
{"formula": "BaRhN", "space_group": "P4_2/mmc", "property": "relaxed structure and formation energy", "method": {"name": "r²SCAN", "program": "dft", "known_error": "On compounds other than oxides and halides in our tests, it missed measured formation enthalpies by 0.06 eV per atom and volumes by 1.6% on average. Its competing phases and elements may have used any of our builds. Put on one zero, their energies agreed within 0.13 meV per atom in nine of ten, but about one magnetic run in fifty ended in another state."}, "notes": ["A learned potential took the relaxation's first steps, and DFT finished it. No distortion of lower symmetry was looked for, except any that an order of spins or orbitals brings, so the crystal may be unstable against one.", "The hull is built from a list of measured and predicted phases of these elements, in the same method. Most of those were relaxed by a learned potential and then loosely by DFT, which in a few left the potential's cell as it was.", "In our tests the cohesive energies of 22 transition metals missed by 0.4 eV per atom on average, and a compound carries its elements' errors in proportion.", "The states at the Fermi level are averaged over about 0.1 eV.", "The formation energy is relative to bcc Ba, fcc Rh and N₂ molecules."], "values": {"formation_energy_eV_per_atom": -0.582, "energy_above_hull_meV_per_atom": 32, "cohesive_energy_eV_per_atom": 4.67, "band_gap_eV": 0.0, "states_at_fermi_level_per_eV_per_atom": 0.35, "unenhanced_sommerfeld_coefficient_mJ_per_K2_per_mol_of_atoms": 0.83, "density_g_per_cm3": 6.83, "volume_Å3_per_atom": 20.61, "magnetic_order": "none", "dimensions_of_bonding": 3, "is_polar": false, "nearest_neighbours_Å": {"Rh–N": 1.9, "Ba–N": 2.86}, "neighbours": {"Ba": "4 N at 2.86 Å and 8 Rh at 3.44 Å", "Rh": "2 N at 1.90 Å (180° apart) and 8 Ba at 3.44 Å", "N": "2 Rh at 1.90 Å (180° apart) and 4 Ba at 2.86 Å [NRh₂Ba₄ octahedron, angles 83 to 97°]"}, "shortest_distances_of_other_pairs_Å": {"Ba–Ba": 3.8, "Rh–Rh": 3.8}, "lowest_mixture_of_other_formulas": [{"formula": "Ba5Rh3N3", "space_group": "P-62m", "share_of_atoms": 0.524, "formation_energy_eV_per_atom": -0.551, "structure_is_by_analogy": true}, {"formula": "BaN2", "space_group": "C2/c", "share_of_atoms": 0.286, "formation_energy_eV_per_atom": -0.68, "structure_is_from": "the Materials Project"}, {"formula": "Rh", "share_of_atoms": 0.191}], "energy_above_that_mixture_meV_per_atom": -98}, "structure": {"cell": {"a": 3.797, "c": 8.576}, "sites": [["Ba", "2e", 0, 0, 0.25], ["Rh", "2b", 0.5, 0.5, 0], ["N", "2c", 0, 0.5, 0]], "relaxed_in": "r²SCAN", "before_relaxation": {"source": "a calculated one from the Open Quantum Materials Database", "space_group": "P4_2/mmc", "cell": {"a": 3.831, "c": 8.604}, "sites": [["Ba", "2e", 0, 0, 0.25], ["Rh", "2b", 0.5, 0.5, 0], ["N", "2c", 0, 0.5, 0]]}}, "notes_on_the_results": {"notes": ["Through its 4 N, Ba shares edges with 2 Ba, and corners with 8 Ba (Ba–N–Ba 83 to 180°). That count leaves out Rh.", "The crystal lies 32 meV per atom above another structure of this formula, one from our own calculations in space group P4/mmm. That structure has a formation energy of −0.614 eV per atom and 21.3 Å³ per atom, and is listed with 3 atoms in its primitive cell. On its own mesh of k-points, that structure's gap is zero in r²SCAN.", "The relaxed crystal is itself among the listed phases, one from Alexandria.", "No lower state came from starting with parallel or opposed spins."]}, "run_times": {"relaxation_and_ground_state": ["The learned potential PET-MAD, first guess at the structure, which DFT may not use (6 atoms): 12 s on 4 vCPUs (AMD EPYC).", "r²SCAN single point, 11 runs: from 7 s (6 atoms, 72 k-points, spin-polarised) to 27 s (12 atoms, 128 k-points, spin-polarised, light settings) on 4 vCPUs (AMD EPYC), summing to 2.5 min.", "r²SCAN relaxation (6 atoms, 294 k-points, 5 steps): 14 s on 4 vCPUs (AMD EPYC).", "r²SCAN relaxation (6 atoms, 648 k-points, 4 steps): 10 s on 16 vCPUs (AMD EPYC).", "r²SCAN single point with band energies (6 atoms, 384 k-points, bands at 178 k-points): 10 s on 4 vCPUs (AMD EPYC).", "Together these used 15 vCPU-minutes."]}}